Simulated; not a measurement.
{"guest": "N", "face": "IrAl(110)", "about": "N in place of Ir, from the face inwards. That bears on whether it gathers at the face of a growing film of IrAl, or is buried in it. The face was cut from the crystal with a = 3.01 Å, with Al and Ir outermost.", "method": "Plane-wave PAW DFT in VASP 6.6.1, with its usual datasets at 450 eV. rev-vdW-DF2 made the structures, from the proposals of the learned potential PET-MAD. RPBE, BEEF-vdW and r²SCAN+rVV10 are single points on those, with all lengths scaled to each one's own lattice. The face is an ideal one, in a small cell with no other defect, and energies are electronic unless they say otherwise. The slab is Al24Ir24, 10.8 Å thick with its lowest 16 atoms held, in a cell of 0.51 nm² by 24.1 Å. Its k-mesh is 3×3 for structures and 5×5 for energies, which are extrapolated from a Gaussian smearing of 0.2 eV, and have a dipole correction. The slab's runs have no spin, and each state was tested for a magnet from one start in rev-vdW-DF2. Against rev-vdW-DF2's, lengths are +0.8% in RPBE, +0.5% in BEEF-vdW, -0.5% in r²SCAN+rVV10. The guest is counted from NH3 less 3/2 H2, in the gas, and the atom that it replaces from solid Ir, which needn't be in equilibrium with this compound.", "search": "One Ir atom was replaced in each of 3 of its planes. At each site, PET-MAD relaxed 32 starts up to 1.5 Å off the site, and DFT the lowest one or two that stayed within 2.4 Å of it and left the other atoms on theirs. Any structure in which whole planes of the film had slid was set aside, even if lower, since these values are for the unfaulted film. The guest may be lower between the atoms, on top of the face, or where a neighbour has filled the site, none of which is sought here, and nor is any barrier.", "known_errors": ["Our check against measurements, mostly quoted ones, had only lone atoms in pure metals, with no halogen and only two on a lattice site. It added the interstitials' zero-point energies. For the deepest H's energy against the enthalpy of solution in the bulk, in 14 cases (H), rev-vdW-DF2 was off by a mean 0.11 eV (24% of their mean size), and by 21% in the changes between them, which met our mark. The first figure is 42% in RPBE, 52% in BEEF-vdW and 23% in r²SCAN+rVV10. For the face's state against the deepest, beside the enthalpy of segregation, in 15 cases (C, S, Si and H), rev-vdW-DF2 was off by a mean 0.29 eV (23% of their mean size), and by 56% in the changes between them, which missed our mark. The first figure is 25% in RPBE, 25% in BEEF-vdW and 30% in r²SCAN+rVV10. Those on a lattice site were off by 0.70 eV (50%) and 0.75 eV (79%), against measurements that we had marked beforehand as weak.", "In random samples, the differences between a case's states and tops moved by a mean 0.01 eV (1% of their mean size) and at most 0.10 eV, in 174 cases, with two more k-points each way in rev-vdW-DF2. Lone atoms' formation energies then moved by a mean 0.01 eV (1% of their mean size) and at most 0.14 eV, in 171 cases. The Bader charges' grid wasn't tested.", "Our DFT code, a second code with its own datasets, differed on the energies between states and tops by a mean 0.02 eV (1% of their mean size) and at most 0.14 eV, in 122 cases, and in r²SCAN+rVV10 by a mean 0.02 eV (1% of their mean size) and at most 0.15 eV, in 122 cases. It didn't repeat the formation energies.", "On lattice sites, a larger slab moved those differences in rev-vdW-DF2 by a mean 0.11 eV (13% of their mean size) and at most 0.53 eV, in 18 cases, and the formation energies by a mean 0.09 eV (5% of their mean size) and at most 0.59 eV, in 20 cases.", "Between the atoms, a larger slab moved those differences in rev-vdW-DF2 by a mean 0.08 eV (4% of their mean size) and at most 0.37 eV, in 9 cases, and the formation energies by a mean 0.05 eV (4% of their mean size) and at most 0.20 eV, in 9 cases.", "With three times the starts, on the same potential, 1 of 119 states and 1 of 15 tops were new or over 0.05 eV lower."], "sites": [{"site_under_the_outermost_atoms_Å": 0.3, "the_guest_lies": "beside or over the vacancy, rather than in it", "formation_energy_eV": {"rev-vdW-DF2": 2.79, "RPBE": 3.31, "BEEF-vdW": 3.07, "r²SCAN+rVV10": 3.19, "range": "0.52 eV, 17% of their mean size", "signs": "agree"}, "energy_over_that_at_4.4_Å_eV": {"rev-vdW-DF2": -0.84, "RPBE": -0.83, "BEEF-vdW": -0.87, "r²SCAN+rVV10": -0.95, "range": "0.12 eV, 14% of their mean size", "signs": "agree"}, "in_rev-vdW-DF2": {"move_off_the_site_Å": 1.32, "height_over_the_clean_face's_outermost_atoms_Å": 0.01, "nearest_neighbours_Å": {"Al": [1.98, 1.98, 2.03], "Ir": [2.08]}, "bader_charge_e": -1.82, "largest_move_of_a_film_atom_Å": 0.35, "it_and_its_neighbours_Å": "N 0.00 0.00 0.01; Al 1.25 1.53 -0.08; Al -1.02 -1.69 -0.08; Al 0.08 -0.06 -2.02; Ir 1.69 -1.19 -0.23"}}, {"site_under_the_outermost_atoms_Å": 2.3, "the_guest_lies": "beside or over the vacancy, rather than in it", "formation_energy_eV": {"rev-vdW-DF2": 3.26, "RPBE": 3.77, "BEEF-vdW": 3.56, "r²SCAN+rVV10": 3.73, "range": "0.51 eV, 14% of their mean size", "signs": "agree"}, "energy_over_that_at_4.4_Å_eV": {"rev-vdW-DF2": -0.37, "RPBE": -0.38, "BEEF-vdW": -0.38, "r²SCAN+rVV10": -0.42, "range": "0.05 eV, 13% of their mean size", "signs": "agree"}, "in_rev-vdW-DF2": {"move_off_the_site_Å": 1.12, "height_over_the_clean_face's_outermost_atoms_Å": -3.09, "nearest_neighbours_Å": {"Al": [1.96, 1.96, 1.97, 1.97], "Ir": [2.11]}, "bader_charge_e": -2.01, "largest_move_of_a_film_atom_Å": 0.25, "it_and_its_neighbours_Å": "N 0.00 0.00 -3.09; Al -1.76 -0.08 -2.23; Al 0.51 -1.69 -2.23; Al 1.62 -0.10 -4.21; Al -0.64 1.49 -4.21; Ir -0.85 -1.21 -4.59"}}, {"site_under_the_outermost_atoms_Å": 4.4, "the_guest_lies": "beside or over the vacancy, rather than in it", "formation_energy_eV": {"rev-vdW-DF2": 3.63, "RPBE": 4.14, "BEEF-vdW": 3.94, "r²SCAN+rVV10": 4.15, "range": "0.52 eV, 13% of their mean size", "signs": "agree"}, "in_rev-vdW-DF2": {"move_off_the_site_Å": 1.25, "height_over_the_clean_face's_outermost_atoms_Å": -3.51, "nearest_neighbours_Å": {"Al": [1.97, 1.97, 1.97, 1.97], "Ir": [2.09]}, "bader_charge_e": -1.99, "largest_move_of_a_film_atom_Å": 0.37, "it_and_its_neighbours_Å": "N 0.00 0.00 -3.51; Al 0.50 -1.69 -4.40; Al -1.76 -0.09 -4.40; Al -0.67 1.49 -2.41; Al 1.63 -0.14 -2.41; Ir -0.88 -1.25 -2.08"}}], "run_times": ["rev-vdW-DF2 single points on a crystal at several volumes in VASP, 2 runs (1 to 2 atoms): 359 to 395 s each on 16 vCPUs (AMD EPYC).", "RPBE single points on a crystal at several volumes in VASP, 2 runs (1 to 2 atoms): 24 to 35 s each on 16 vCPUs (AMD EPYC).", "BEEF-vdW single points on a crystal at several volumes in VASP, 2 runs (1 to 2 atoms): 226 to 438 s each on 16 vCPUs (AMD EPYC, Intel Xeon).", "r²SCAN+rVV10 single points on a crystal at several volumes in VASP, 2 runs (1 to 2 atoms): 80 to 107 s each on 16 vCPUs (AMD EPYC).", "a search with the learned potential PET-MAD, 4 runs (48 atoms): 38 to 63 s each on 16 vCPUs (AMD EPYC, Intel Xeon).", "rev-vdW-DF2 relaxation of a slab in VASP, with the learned potential PET-MAD choosing the steps, 7 runs (48 atoms): 301 to 588 s each on 16 vCPUs (AMD EPYC).", "rev-vdW-DF2 single point on a slab in VASP, with Bader's charges by critic2, 6 runs (48 atoms): 301 to 440 s each on 16 vCPUs (AMD EPYC, Intel Xeon).", "RPBE, BEEF-vdW and r²SCAN+rVV10 single points on a slab in VASP, 4 runs (48 atoms): 1,220 to 1,588 s each on 16 vCPUs (AMD EPYC).", "rev-vdW-DF2 test for spin in VASP, 4 runs (48 atoms): 529 to 706 s each on 16 vCPUs (AMD EPYC, Intel Xeon).", "rev-vdW-DF2 relaxation of a molecule, and its single points in four functionals, in VASP, 2 runs (2 to 4 atoms): 132 to 197 s each on 16 vCPUs (AMD EPYC, Intel Xeon)."]}